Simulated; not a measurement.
{"formula": "K2C6O4Br2·2H2O", "space_group": "P2_1/c", "property": "electric field gradients and quadrupole couplings", "method": {"name": "r²SCAN+rVV10", "program": "dft", "known_error": "In our tests on 74 crystals, 83 quadrupole couplings of various elements lay typically 10% from the measured ones, and within 25% four times in five, though small ones can be far off."}, "notes": ["The gradients are for atoms at rest. Vzz is the tensor's principal value of largest size. A coupling is the size of eQVzz/h, for the isotope's tabulated quadrupole moment Q (Stone, IAEA, INDC(NDS)-0833, 2021). A site's number counts its element's sites in the structure's order.", "Our tests had no ²H. Where water or a CH₃, NH₃ or NH₄ group turns, a measured coupling is an average, and can be far smaller.", "The remaining notes are on the crystal's structure and ground state.", "The gap in r²SCAN+rVV10 is typically 20 to 30% too narrow, by our tests."], "caution": "Some of these results are doubtful; see the notes after them.", "structure": {"cell": {"a": 3.736, "b": 9.325, "c": 14.995, "beta": 99.22}, "sites": [["K", "4e", 0.1256, 0.1682, 0.2947], ["H", "4e", 0.4891, 0.0642, 0.7529], ["H", "4e", 0.3929, 0.1274, 0.6565], ["C", "4e", 0.3722, 0.6442, 0.4965], ["C", "4e", 0.3751, 0.568, 0.5766], ["C", "4e", 0.4888, 0.5884, 0.419], ["O", "4e", 0.2762, 0.6183, 0.6465], ["O", "4e", 0.3376, 0.048, 0.6938], ["O", "4e", 0.4903, 0.6546, 0.3469], ["Br", "4e", 0.2241, 0.6613, 0.9945]], "relaxed_in": "r²SCAN+rVV10", "starting_structure": "a measured one from the Crystallography Open Database"}, "values": {"sites": {"K": {"Vzz_1e21_V_per_m2": 1.54, "asymmetry": 0.67, "isotope": "39K", "quadrupole_coupling_size_MHz": 2.24, "highest_NQR_line_MHz": 1.2}, "H1": {"Vzz_1e21_V_per_m2": 3.26, "asymmetry": 0.11, "isotope": "2H", "quadrupole_coupling_size_MHz": 0.225, "highest_NQR_line_MHz": 0.175}, "H2": {"Vzz_1e21_V_per_m2": 4.0, "asymmetry": 0.1, "isotope": "2H", "quadrupole_coupling_size_MHz": 0.276, "highest_NQR_line_MHz": 0.214}, "C1": {"Vzz_1e21_V_per_m2": 4.03, "asymmetry": 0.01}, "C2": {"Vzz_1e21_V_per_m2": 3.52, "asymmetry": 0.46}, "C3": {"Vzz_1e21_V_per_m2": 3.65, "asymmetry": 0.35}, "O1": {"Vzz_1e21_V_per_m2": -14.6, "asymmetry": 0.37, "isotope": "17O", "quadrupole_coupling_size_MHz": 9.06, "highest_NQR_line_MHz": 2.65}, "O2": {"Vzz_1e21_V_per_m2": -13.3, "asymmetry": 0.88, "isotope": "17O", "quadrupole_coupling_size_MHz": 8.25, "highest_NQR_line_MHz": 2.23}, "O3": {"Vzz_1e21_V_per_m2": -15.6, "asymmetry": 0.21, "isotope": "17O", "quadrupole_coupling_size_MHz": 9.64, "highest_NQR_line_MHz": 2.87}, "Br": {"Vzz_1e21_V_per_m2": 73.9, "asymmetry": 0.06, "Vzz_axis": "towards a neighbouring C", "isotope": "79Br", "quadrupole_coupling_size_MHz": 552, "highest_NQR_line_MHz": 276}}}, "ground_state": {"method": "r²SCAN+rVV10", "program": "dft", "energy_above_hull_meV_per_atom": 252, "magnetic_order": "none"}, "notes_on_the_results": {"notes": ["Among the atoms of Br, Vzz lies along 2 different directions.", "By Löwdin's projections, Br's p orbital along the axis of Vzz holds 1.21 electrons, and the two across it 1.93 each on average. These counts move charge from anions to cations, so they compare only between sites with like neighbours, and to about 0.03 electron. In our tests such counts followed large changes of a gradient, but not always those of about 10%.", "Where the asymmetry is near 1, Vzz's sign and axis say little.", "The remaining notes are on the crystal's structure and ground state.", "Its volume ends 5% smaller than in the measured structure from which it began."]}, "run_times": {"this_property": ["r²SCAN+rVV10 single point with electric field gradients (40 atoms, 72 k-points): 19 s on 16 vCPUs (AMD EPYC).", "r²SCAN+rVV10 single point (40 atoms, 72 k-points): 25 s on 16 vCPUs (AMD EPYC).", "Together these used 12 vCPU-minutes."]}}